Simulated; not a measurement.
{"formula": "Mg5Se4S", "space_group": "Immm", "property": "effective masses", "method": {"name": "r²SCAN without spin–orbit coupling or phonons, as the bare bands' conductivity masses, averaged over each edge's carriers at 300 K", "program": "The DFT code and BoltzTraP2 26.3.1", "known_error": "In our tests against HSE06 with spin–orbit coupling, r²SCAN's mean masses were 8% off for the electrons of 12 semiconductors and 13% off for the holes of nine, which were mostly too light."}, "notes": ["A carrier's mass is the harmonic mean over directions.", "The distance to the next band is the least at one k-point, among the states within 0.1 eV of the edge.", "Coordinates of k are in the reciprocal axes of the conventional cell.", "The remaining notes are on the crystal's structure and ground state.", "The gap in r²SCAN is typically 20 to 30% too narrow, by our tests."], "caution": "Some of these results are doubtful; see the notes after them.", "structure": {"cell": {"a": 3.83, "b": 5.422, "c": 19.17}, "sites": [["Mg", "2a", 0, 0, 0], ["Mg", "4i", 0, 0, 0.2015], ["Mg", "4i", 0, 0, 0.4055], ["Se", "4j", 0.5, 0, 0.0991], ["Se", "4j", 0.5, 0, 0.302], ["S", "2d", 0.5, 0, 0.5]], "relaxed_in": "r²SCAN", "starting_structure": "a calculated one from the Alexandria database"}, "values": {"electron_mass_mₑ": 0.32, "electron_masses_by_direction_mₑ": {"along b": 0.32, "along a": 0.32, "along c": 0.32}, "electron_density_of_states_mass_mₑ": 0.67, "effective_density_of_conduction_states_at_300_K_per_cm3": 1.4e+19, "conduction_bottom_at": "zone-boundary point k = (0.5, 0, 0.5)", "distance_to_the_next_conduction_band_eV": 0.5, "hole_mass_mₑ": 0.67, "hole_masses_by_direction_mₑ": {"along a": 0.29, "along b": 1.1, "along c": 14}, "hole_density_of_states_mass_mₑ": 1.3, "effective_density_of_valence_states_at_300_K_per_cm3": 3.5e+19, "valence_top_at": "zone-boundary point k = (0, 0, 1)", "distance_to_the_next_valence_band_eV": 0.08}, "ground_state": {"method": "r²SCAN", "program": "dft", "energy_above_hull_meV_per_atom": 17, "magnetic_order": "none"}, "notes_on_the_results": {"notes": ["The conduction band comes within 0.02 eV of its bottom at the zone-boundary point k = (0, 0, 1) too.", "With spin–orbit coupling the valence top is at Γ, so the holes' masses may differ from these."]}, "run_times": {"this_property": ["r²SCAN single point with band energies (10 atoms, 48 k-points, bands at 65 k-points): 15 s on 4 vCPUs (Intel Xeon).", "r²SCAN single point with band energies, 5 runs (10 atoms, 48 k-points): from 6 s (bands at 249 k-points) to 13 s (bands at 320 k-points) on 16 vCPUs (AMD EPYC), summing to 46 s.", "BoltzTraP2, band interpolation and Boltzmann transport (10 atoms, 6 bands, 788 irreducible k-points): 35 s on 4 vCPUs (AMD EPYC).", "Together these used 16 vCPU-minutes."]}}